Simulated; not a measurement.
{"formula": "Rb2Cu3Br8", "space_group": "P-1", "property": "magnetic ground state among collinear orders", "method": {"name": "r²SCAN+rVV10", "program": "dft", "known_error": "On insulators without a U in our tests, it told rightly whether a magnet has a net moment or is an antiferromagnet in 124 of 135, missed measured ordered moments by 0.4 μB on average, and gave an order to 9 of 22 that really have none. Its competing phases and elements may have used any of our builds. Put on one zero, their energies agreed within 0.13 meV per atom in nine of ten, but about one magnetic run in fifty ended in another state."}, "notes": ["The moments are spins alone, and a site's is that within a sphere whose radius is about 0.4 of its atom's shortest bond.", "A label such as Cu1 counts that element's sites, in the structure's order.", "Without a U, the gap in r²SCAN+rVV10 of a compound with moments on an open d shell can be several times too narrow."], "caution": "Some of these results are doubtful; see the notes after them.", "values": {"magnetic_order": "antiferromagnetic", "kind_of_order_is_decided_in_this_method": true, "net_moment_μB_per_formula_unit": 0.0, "site_moments_μB": {"Cu1": [0.5, -0.5], "Cu2": [0.5, -0.5], "Br3": [0.16, -0.16], "Br4": [0.1, -0.1], "Br1": [0.15, -0.15], "Br2": [0.08, -0.08]}, "list_of_orders": [{"order": "the ground state's order (spins opposed in none of the Cu1–Cu2 pairs at 3.50 Å, none of the Cu2–Cu2 pairs at 3.71 Å, all of the Cu1–Cu2 pairs at 6.70 Å and none at 6.72 Å)", "energy_meV_per_magnetic_atom": -6.1}, {"order": "spins opposed in none of the Cu1–Cu2 pairs at 3.50 Å, all of the Cu2–Cu2 pairs at 3.71 Å, all of the Cu1–Cu2 pairs at 6.70 Å and all at 6.72 Å", "energy_meV_per_magnetic_atom": -4.8}, {"order": "spins opposed in half of the Cu1–Cu2 pairs at 3.50 Å, all of the Cu2–Cu2 pairs at 3.71 Å, half of the Cu1–Cu2 pairs at 6.70 Å and half at 6.72 Å", "energy_meV_per_magnetic_atom": -0.4}, {"order": "parallel spins", "energy_meV_per_magnetic_atom": 0}, {"order": "spins opposed in all of the Cu1–Cu2 pairs at 3.50 Å, all of the Cu2–Cu2 pairs at 3.71 Å, none of the Cu1–Cu2 pairs at 6.70 Å and none at 6.72 Å", "energy_meV_per_magnetic_atom": 2.6}]}, "structure": {"cell": {"a": 7.145, "b": 7.967, "c": 8.09, "alpha": 67.79, "beta": 64.87, "gamma": 83.25}, "sites": [["Rb", "2i", 0.2017, 0.7224, 0.5342], ["Cu", "1a", 0, 0, 0], ["Cu", "2i", 0.4346, 0.739, 0.9687], ["Br", "2i", 0.06, 0.6898, 0.1733], ["Br", "2i", 0.2237, 0.1261, 0.1765], ["Br", "2i", 0.3289, 0.9956, 0.7348], ["Br", "2i", 0.4942, 0.4918, 0.2315]], "relaxed_in": "r²SCAN+rVV10", "starting_structure": "a calculated one from the Alexandria database"}, "ground_state": {"method": "r²SCAN+rVV10", "program": "dft", "energy_above_hull_meV_per_atom": 33}, "notes_on_the_results": {"notes": ["By their coarse meshes of k-points, the list's energies can be several meV off.", "The crystal's relaxation began in space group C2/m with 13 atoms in the primitive cell, and didn't keep that symmetry.", "Spins are parallel out to 4.89 Å, and opposed in all of the Cu1–Cu2 pairs at 6.70 Å and in none at 6.72 Å. The spins form alternating (001) layers, 6.8 Å apart.", "This is the lowest state found from 31 collinear starts. The list's distances and energies, per Cu, are from rougher runs with fewer k-points, on one structure close to the final one. With the two compared states relaxed and with the full k-points, this state lies 5.5 meV per Cu below parallel spins. The list leaves out further states."]}}